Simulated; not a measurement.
{"formula": "C2H12F6N2O6P2U2", "space_group": "P-1", "property": "band gap", "method": {"name": "HSE06, without phonons or spin–orbit coupling", "program": "dft", "known_error": "We have no test on such magnets, and in our tests on four magnetic dioxides of actinides HSE06 missed the measured gap by 0.3 eV on average."}, "notes": ["Spin–orbit coupling, which is left out, splits a partly filled f shell, and may change this gap markedly.", "Coordinates of k are in the reciprocal axes of the conventional cell.", "The remaining notes are on the crystal's structure and ground state.", "A partly filled 5f shell has several states in r²SCAN, and a calculation can end in one that is up to 0.1 eV per atom above the lowest, with another gap and another ranking of the magnetic orders.", "The ground state's moments on uranium are the spins alone, without the orbital moments that spin–orbit coupling brings. The real moments on uranium, and their order, may be quite different, or they may vanish.", "r²SCAN puts the filled 5f levels of uranium too high and the empty ones too low, so the real gap may be much wider than r²SCAN's.", "r²SCAN+rVV10 can choose the wrong magnetic order, or give one to a crystal that really has none."], "caution": "The crystal's structure or ground state is in some doubt; see the notes after the results.", "structure": {"cell": {"a": 6.305, "b": 7.205, "c": 7.768, "alpha": 90.41, "beta": 106.42, "gamma": 110.98}, "sites": [["N", "2i", 0.0955, 0.4336, 0.3087], ["H", "2i", -0.05, 0.2752, 0.4973], ["H", "2i", 0.0135, 0.3168, 0.2067], ["H", "2i", 0.1192, 0.5663, 0.2529], ["H", "2i", 0.2323, 0.6141, 0.6502], ["H", "2i", 0.2639, 0.4394, 0.3755], ["H", "2i", 0.3766, 0.1069, 0.4382], ["U", "2i", 0.4126, 0.2249, 0.8939], ["C", "2i", 0.0522, 0.5921, 0.5683], ["P", "2i", 0.2315, 0.0023, 0.2676], ["O", "2i", 0.0232, 0.0787, 0.7214], ["O", "2i", 0.2634, 0.156, 0.1329], ["O", "2i", 0.3115, 0.8321, 0.2356], ["F", "2i", 0.2805, 0.4904, 0.9556], ["F", "2i", 0.3128, 0.879, 0.8835], ["F", "2i", 0.4185, 0.3893, 0.6597]], "relaxed_in": "r²SCAN+rVV10", "starting_structure": "a measured one from the Crystallography Open Database"}, "values": {"band_gap_eV": 3.38, "gap_type": "direct", "valence_top_at": "zone-boundary point k = (0.5, 0, −0.5)", "conduction_bottom_at": "zone-boundary point k = (0.5, 0, −0.5)", "least_direct_gap_eV": 3.38, "band_gap_with_spin_orbit_eV": null}, "ground_state": {"method": "r²SCAN+rVV10", "program": "dft", "energy_above_hull_meV_per_atom": 40, "band_gap_eV": 0.98, "band_gap_with_spin_orbit_eV": 0.86, "magnetic_order": "ferromagnetic", "kind_of_order_is_decided_in_this_method": false}, "notes_on_the_results": {"notes": ["Both edges belong to the majority spin.", "HSE06 with spin–orbit coupling isn't set up here for magnets. The change that the coupling makes in r²SCAN+rVV10 would leave a gap of 3.26 eV, but what it does to this partly filled shell there needn't hold in HSE06.", "The remaining notes are on the crystal's structure and ground state.", "The magnetic order is undecided, since the lowest states are too close to rank with confidence.", "The gap depends on the order: in r²SCAN+rVV10 and on the same k-points, another state, with opposed spins and no net moment, has a gap that is 0.05 eV wider."]}, "run_times": {"this_property": ["HSE06 single point with band energies, 2 runs (32 atoms, 24 k-points, bands at 4 k-points, spin-polarised): 9.6 to 12 min each on 16 vCPUs (AMD EPYC).", "PBEsol+U single point, 2 runs (32 atoms, 12 k-points, spin-polarised): 14 to 79 s each on 4 vCPUs (AMD EPYC).", "PBEsol+U search for the lowest filling of the orbitals (32 atoms, 12 k-points, spin-polarised, light settings): 83 s on 4 vCPUs (AMD EPYC).", "Together these used 5.8 vCPU-hours."]}}